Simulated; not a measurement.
{"formula": "BiNi2Te3", "space_group": "P-3m1", "property": "Bader charges", "method": {"name": "r²SCAN+rVV10, with Bader's analysis of the density", "program": "our DFT code", "known_error": "In our tests on over 100 crystals, our DFT code's and VASP's mean charges of an element differed by 0.01 e in the median, and by about 0.3 e at most, in perchlorates, where our DFT code's match a calculation with all the electrons."}, "notes": ["Sites are numbered by element in the order of the structure's list, and are given only where an element's atoms differ by 0.05 e or more.", "A Bader charge is not an oxidation state: in a salt it's usually smaller, and in an alloy it also counts how the atoms share the space.", "Our own script averages the atoms' charges, and gives any maximum of the density on a bond between two like atoms of a non-metal or metalloid to those atoms.", "Electrons between the atoms, as in an electride, count as an atom's unless the density has a maximum there.", "The values leave out spin–orbit coupling."], "structure": {"cell": {"a": 7.719, "c": 5.37}, "sites": [["Bi", "2d", "1/3", "2/3", 0.2796], ["Ni", "1a", 0, 0, 0], ["Ni", "3e", 0.5, 0, 0], ["Te", "6i", 0.1714, 0.8286, 0.7654]], "relaxed_in": "r²SCAN+rVV10", "starting_structure": "a calculated one from the Alexandria database"}, "values": {"mean_charges_e": {"Bi": 0.41, "Ni": -0.03, "Te": -0.12}, "charges_of_unlike_sites_e": {"Ni1": 0.1, "Ni2": -0.07}, "mean_basin_volumes_Å3": {"Bi": 26.8, "Ni": 13.1, "Te": 28.5}}, "ground_state": {"method": "r²SCAN+rVV10", "program": "our DFT code", "energy_above_hull_meV_per_atom": 16, "magnetic_order": "none"}, "notes_on_the_results": {"notes": ["The remaining notes are on the crystal's structure and ground state.", "The crystal lies 16 meV per atom above another structure of this formula, one built by analogy with a form of Ni₂Te₃Se, in space group C2/m."]}, "run_times": {"this_property": ["Our DFT code, r²SCAN+rVV10 single point with Bader charges (12 atoms, 432 k-points): 23 s on 16 vCPUs (AMD EPYC)."]}}